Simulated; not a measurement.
{"formula": "Mg4RhAg", "space_group": "P4/mmm", "property": "relaxed structure and formation energy", "method": {"name": "r²SCAN", "program": "dft", "known_error": "On alloys and other crystals with few anions or none in our tests, it missed measured formation enthalpies by 0.05 eV per atom and volumes by 1.5% on average. Its competing phases and elements may have used any of our builds. Put on one zero, their energies agreed within 0.13 meV per atom in nine of ten, but about one magnetic run in fifty ended in another state."}, "notes": ["A learned potential took the relaxation's first steps, and DFT finished it. No distortion of lower symmetry was looked for, except any that an order of spins or orbitals brings, so the crystal may be unstable against one.", "The hull is built from a list of measured and predicted phases of these elements, in the same method. Most of those were relaxed by a learned potential and then loosely by DFT, which in a few left the potential's cell as it was.", "In our tests the cohesive energies of 22 transition metals missed by 0.4 eV per atom on average, and a compound carries its elements' errors in proportion.", "The states at the Fermi level are averaged over about 0.1 eV.", "A label such as Mg1 counts that element's sites, in the structure's order.", "The formation energy is relative to hcp Mg, fcc Rh and fcc Ag.", "Our list of phases has no other structure of this formula, so none was compared."], "structure": {"cell": {"a": 3.255, "c": 10.173}, "sites": [["Mg", "2g", 0, 0, 0.338], ["Mg", "2h", 0.5, 0.5, 0.1371], ["Rh", "1a", 0, 0, 0], ["Ag", "1d", 0.5, 0.5, 0.5]], "relaxed_in": "r²SCAN", "before_relaxation": {"source": "a calculated one from the Alexandria database", "space_group": "P4/mmm", "cell": {"a": 3.302, "c": 10.076}, "sites": [["Mg", "2g", 0, 0, 0.3385], ["Mg", "2h", 0.5, 0.5, 0.1396], ["Rh", "1a", 0, 0, 0], ["Ag", "1d", 0.5, 0.5, 0.5]]}}, "values": {"formation_energy_eV_per_atom": -0.287, "energy_above_hull_meV_per_atom": 12, "cohesive_energy_eV_per_atom": 2.81, "band_gap_eV": 0.0, "states_at_fermi_level_per_eV_per_atom": 0.27, "unenhanced_sommerfeld_coefficient_mJ_per_K2_per_mol_of_atoms": 0.63, "density_g_per_cm3": 4.74, "volume_Å3_per_atom": 17.97, "magnetic_order": "none", "dimensions_of_bonding": 3, "is_polar": false, "nearest_neighbours_Å": {"Mg–Rh": 2.69, "Mg–Ag": 2.83}, "neighbours": {"Mg1": "4 Ag at 2.83 Å and 9 Mg (4 at 3.08, 4 at 3.26 and 1 at 3.30 Å)", "Mg2": "4 Rh at 2.69 Å and 9 Mg (1 at 2.79, 4 at 3.08 and 4 at 3.26 Å)", "Rh": "8 Mg at 2.69 Å [cube]", "Ag": "8 Mg at 2.83 Å and 4 Ag at 3.26 Å"}, "shortest_distances_of_other_pairs_Å": {"Rh–Rh": 3.26}, "lowest_mixture_of_other_formulas": [{"formula": "Mg2Rh", "space_group": "I4/mmm", "share_of_atoms": 0.383, "formation_energy_eV_per_atom": -0.429, "structure_is_from": "the Materials Project"}, {"formula": "MgAg", "space_group": "Pm-3m", "share_of_atoms": 0.333, "formation_energy_eV_per_atom": -0.211, "structure_is_from": "the Materials Project"}, {"formula": "Mg44Rh7", "space_group": "F-43m", "share_of_atoms": 0.283, "formation_energy_eV_per_atom": -0.228, "structure_is_from": "the Materials Project"}], "energy_above_that_mixture_meV_per_atom": 12}, "notes_on_the_results": {"notes": ["No lower state came from starting with parallel or opposed spins."]}, "run_times": {"relaxation_and_ground_state": ["The learned potential PET-MAD, first guess at the structure, which DFT may not use (6 atoms): 12 s on 4 vCPUs (AMD EPYC).", "r²SCAN single point, 10 runs: from 6 s (6 atoms, 100 k-points, spin-polarised) to 17 s (12 atoms, 144 k-points, spin-polarised, light settings) on 4 vCPUs, summing to 1.8 min.", "r²SCAN relaxation (6 atoms, 384 k-points, 6 steps): 13 s on 4 vCPUs (AMD EPYC).", "r²SCAN single point with band energies (6 atoms, 392 k-points, bands at 205 k-points): 16 s on 4 vCPUs (AMD EPYC).", "Together these used 9.7 vCPU-minutes."]}}